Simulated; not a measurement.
{"formula": "Hg3AsS4Cl", "space_group": "P6_3mc", "property": "large polarons", "method": {"name": "r²SCAN, by Fröhlich's model and Feynman's solution of it, from the band masses, the Born charges and the vibrations at Γ", "program": "dft", "known_error": "In our tests on six simple semiconductors and halides, the electrons' coupling lay within 20% of the value that follows from measurements in five (listed by Devreese, arXiv:cond-mat/0004497) and was half of it in CuCl (whose measured phonon we took from memory), and holes, edges of d or f bands and compounds of Pb, Bi or Po weren't tested."}, "notes": ["Spin–orbit coupling is left out. Where an edge is made of the levels of Hg or As, other than s levels, it can change that carrier's mass severalfold, and the other values change with the mass.", "Masses are in electron masses, at the polar phonons' energy from each band edge, and α is the Fröhlich coupling. The model leaves out short-range forces, which can trap a carrier whatever its α.", "Here k is in the reciprocal vectors of the cell that is given.", "The remaining notes are on the crystal's structure and ground state.", "The gap in r²SCAN is typically 20 to 30% too narrow, by our tests."], "caution": "Some of these results are doubtful; see the notes after them.", "values": {"electron_frohlich_coupling": null, "electron_polaron_binding_meV": null, "electron_polaron_mass_m_e": null, "hole_frohlich_coupling": null, "hole_polaron_binding_meV": null, "hole_polaron_mass_m_e": null, "mean_longitudinal_polar_phonon_meV": null}, "structure": {"cell": {"a": 7.511, "c": 9.263}, "sites": [["Hg", "6c", 0.4967, 0.5033, 0], ["As", "2a", 0, 0, 0.0166], ["S", "2b", "1/3", "2/3", 0.1349], ["S", "6c", 0.1487, 0.8513, 0.3853], ["Cl", "2b", "1/3", "2/3", 0.7115]], "relaxed_in": "r²SCAN", "starting_structure": "a measured one from the Crystallography Open Database"}, "ground_state": {"method": "r²SCAN", "program": "dft", "energy_above_hull_meV_per_atom": 11, "magnetic_order": "none"}, "notes_on_the_results": {"notes": ["A polar vibration is so soft that the coupling depends on small errors in the forces. The lowest polar one lies at 25 cm⁻¹, and its kinetic energy is 96% Hg. Adding (2.5 meV)² to the square of each vibration's energy changes the coupling by more than our limit of 8%.", "ε∞ is 6.55 and ε₀ is 16.7, and 1/ε∞ − 1/ε₀, as a mean over directions, is 0.0923. The longitudinal polar modes that screen most lie between 3 and 41 meV. One mean stands for them only roughly. Of all this, only ε∞ counts as a value.", "Electrons, at a point near k = (0, 0, 0.2): the conductivity mass is 0.34, and α uses ⟨√m⟩² = 0.38. Summed over the polar modes, α is 1.74, and with a mean phonon of 17 meV the length √(ħ/2mω) is 24.1 Å. The polaron is bound by 30.6 meV, and its mass is 0.50. With the band's anisotropy, the coupling is taken to add to the polaron's mass as α = 1.96 would in a round band. By direction and band, the masses run from about 0.25 to 1.2 or more, so one mass stands for them only roughly. None of these numbers for the electrons counts as a value, since they rest on that soft vibration.", "Holes, at K: the conductivity mass is 1.9, and α uses ⟨√m⟩² = 2.7. Summed over the polar modes, α is 4.44, and with a mean phonon of 17 meV the length √(ħ/2mω) is 9.1 Å. The polaron is bound by 82.6 meV, and its mass is 15. With the band's anisotropy, the coupling is taken to add to the polaron's mass as α = 6.19 would in a round band. By direction and band, the masses run from about 0.83 to 6.8 or more, so one mass stands for them only roughly. The polaron's mass is unsure, since at so strong a coupling it rises steeply with any error in α, and the carrier may trap itself. None of these numbers for the holes counts as a value, since they rest on that soft vibration.", "The lowest vibration at Γ, at 17 cm⁻¹, is too near zero to tell whether the crystal would distort.", "The remaining notes are on the crystal's structure and ground state.", "Its volume ends 5% larger than in the measured structure from which it began, which is beyond the usual error."]}, "run_times": {"this_property": ["r²SCAN DFPT Γ-point phonons, permittivity and Born charges with their ground state (18 atoms, 48 k-points, further k-points of its own for the field's response): 2.6 min on 16 vCPUs (Intel Xeon).", "r²SCAN DFPT Γ-point phonons with their ground state (18 atoms, 180 k-points): 5.5 min on 16 vCPUs (Intel Xeon).", "r²SCAN single point with band energies, 2 runs (18 atoms, 3×3×3 k-mesh): 13 s (bands at 42 k-points) and 26 s (bands at 57 k-points) on 16 vCPUs (Intel Xeon).", "r²SCAN single point with band energies (18 atoms, 3×3×3 k-mesh, bands at 1 k-point): 8 s on 4 vCPUs (AMD EPYC).", "Together these used 2.3 vCPU-hours."]}}